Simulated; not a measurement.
{"formula": "InF", "space_group": "P4/nmm", "property": "surface energy and work function", "of": {"face": "(0 0 1)", "termination": "In, with 2 F at 1.43 Å beneath it as cut"}, "method": {"name": "r²SCAN+rVV10 on a slab", "program": "dft", "known_error": "In our r²SCAN tests, work functions were 0.2 eV too low on average and up to 0.7 (37 faces of 16 crystals), and five elements' mean surface energies within 21% of measurement; compounds' are untested."}, "notes": ["The surface stress is rough: in our test on one face of a metal, it went from 0.8 to 1.9 N/m with the mesh and the thickness.", "Layers, chains or molecules can stay where the learned potential left them, with forces under the limit, so the outer atoms' moves are unsure.", "The cut breaks no bond between nearest neighbours.", "The slab is bare and stoichiometric. A learned potential (PET-OMat) chose its cut and starting positions, from which r²SCAN+rVV10 relaxed it. A reconstruction may have been missed, and no other thickness was tried."], "caution": "Some of these results are doubtful; see the notes after them.", "structure": {"origin_choice": 2, "cell": {"a": 3.889, "c": 4.873}, "sites": [["In", "2c", 0.25, 0.25, 0.2938], ["F", "2a", 0.75, 0.25, 0]], "relaxed_in": "r²SCAN+rVV10", "starting_structure": "a calculated one from the Alexandria database", "slab": {"atoms": 12, "thickness_A": 14.6, "surface_cell": {"a": 3.89, "b": 3.89, "gamma": 90.0}}}, "values": {"surface_energy_J_per_m2": 0.25, "cleavage_energy_meV_per_A2": 31.6, "work_function_eV": null, "tensile_surface_stress_averaged_over_directions_N_per_m": 0.0, "outer_atoms_move_out_from_slab_middle_A": {"In": 0.14}}, "ground_state": {"method": "r²SCAN+rVV10", "program": "dft", "energy_above_hull_meV_per_atom": 23, "magnetic_order": "none"}, "notes_on_the_results": {"notes": ["The crystal has next to no gap, but the slab has one of 0.22 eV, and its Fermi level is taken at the middle of that. So its levels are unreliable, and aren't given as values."]}, "run_times": {"this_property": ["The learned potential PET-OMat, first guess at the structure, which DFT may not use (4 atoms): 8 s on 4 vCPUs (AMD EPYC).", "The learned potential PET-OMat, screening and relaxations of candidate slabs, 3 runs (at most 112 atoms): from 29 s (1 face) to 2.4 min (12 faces) on 16 vCPUs (AMD EPYC), summing to 3.4 min.", "r²SCAN+rVV10 relaxation in a fixed cell, 4 runs (cell with vacuum, 5 steps): from 17 s (12 atoms, 100 k-points) to 69 s (32 atoms, 40 k-points) on 16 vCPUs (Intel Xeon), summing to 2.5 min.", "r²SCAN+rVV10 single point, 4 runs: from 14 s (4 atoms, 14×14×14 k-mesh) to 49 s (4 atoms, 2,772 k-points) on 4 vCPUs (Intel Xeon), summing to 1.8 min.", "r²SCAN+rVV10 single point, 4 runs: from 13 s (8 atoms, 1,428 k-points) to 81 s (32 atoms, 84 k-points, cell with vacuum) on 16 vCPUs (Intel Xeon), summing to 2.6 min.", "r²SCAN+rVV10 single point with band energies (12 atoms, 196 k-points, bands at 23 k-points, cell with vacuum): 9 s on 16 vCPUs (Intel Xeon).", "Together these used 2.4 vCPU-hours.", "These runs were for 4 cuts of its faces together."]}}